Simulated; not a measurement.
{"formula": "GdDyCu2O2Se2", "space_group": "P4mm", "property": "refractive index and optical absorption", "method": {"name": "r²SCAN by independent particles, moved to HSE06's gap, without excitons, local fields, phonons or spin–orbit coupling", "program": "our DFT code", "known_error": "We have no test on magnets or with 4f electrons held in the core, and in our tests on 54 other crystals with direct gaps over 1.2 eV, it missed the refractive index measured below the gap by 3% on average."}, "notes": ["In a magnet one shift for all transitions is crude, and those within an ion's own shell, which colour many such crystals, are missing. The 4f electrons of Dy are held in the core, so every transition from or to them is missing, and the real crystal can absorb light below these onsets. r²SCAN misplaces the f levels of Gd, so the transitions from or to them are unreliable.", "Spin–orbit coupling, which is left out, may lower the onsets.", "The onsets share the error of HSE06's gap. In our tests on 80 compounds of Cu or Ag, HSE06 missed the measured gap by 0.35 eV on average, and was usually too narrow.", "The remaining notes are on the crystal's structure and ground state.", "Dy is calculated as trivalent, with its 4f electrons held in the core, so their moment and levels are left out. Its PAW file is pslibrary's, regenerated with an added f projector that was set by agreement with VASP.", "r²SCAN binds monovalent Cu in oxides too weakly against divalent Cu and the metal, by about 0.1 eV for each Cu atom in our test against measurement. So it makes Cu₂O unstable against CuO and Cu, though the real one is stable.", "The gap in r²SCAN is typically 20 to 30% too narrow, by our tests.", "r²SCAN can choose the wrong magnetic order, or give one to a crystal that really has none."], "structure": {"cell": {"a": 3.885, "c": 8.734}, "sites": [["Gd", "1a", 0, 0, 0], ["Dy", "1b", 0.5, 0.5, 0.2607], ["Cu", "2c", 0.5, 0, 0.6306], ["O", "2c", 0.5, 0, 0.1344], ["Se", "1a", 0, 0, 0.4508], ["Se", "1b", 0.5, 0.5, 0.8116]], "relaxed_in": "r²SCAN", "starting_structure": "a calculated one from the Open Quantum Materials Database"}, "values": {"refractive_index_at_long_wavelengths": 2.61, "electronic_permittivity": 6.8, "refractive_index_at_589_nm": 2.8, "refractive_index_at_589_nm_by_polarisation": {"across c": 2.85, "along c": 2.71}, "birefringence_at_long_wavelengths": 0.083, "birefringence_at_589_nm": 0.135, "abbe_number": null, "onset_of_direct_absorption_at_1_per_μm_eV": 2.47, "onset_above_band_gap_eV": 0.05, "onset_of_direct_absorption_at_10_per_μm_eV": 3.1, "direct_absorption_at_589_nm_per_μm": 0, "efficiency_of_an_ideal_solar_cell_0.5_μm_thick_by_direct_absorption_percent": 12.4}, "ground_state": {"method": "r²SCAN", "program": "our DFT code", "energy_above_hull_meV_per_atom": 6, "magnetic_order_without_the_4f_moments_of_Dy": "antiferromagnetic"}, "notes_on_the_results": {"notes": ["Every transition is moved up by 0.67 eV, which makes the least direct gap 2.41 eV, as in HSE06. That is also its band gap.", "The transition across r²SCAN's least direct gap is allowed: its Kane energy 2|p|²/m is 2.52 eV, as a mean over polarisations (3.8 across c and 0.00 along c). That is summed over the 2 transitions within about 0.03 eV of the lowest.", "Some polarisation reaches 1 per μm at 2.44 eV, and at 3.13 eV all of them do, a spread of 0.68 eV. By axis, it is first reached at 2.44 eV across c and 3.13 eV along c.", "Up to 9 eV, the mean ε₂, smoothed by 0.1 eV, has peaks of 7.3 at 4.9 eV, 7.4 at 5.8 eV and 10 at 7.1 eV.", "The mean index rises by 0.2138 from 656 to 486 nm, for an Abbe number of 8.4, which doesn't count, since the crystal absorbs at or near those wavelengths.", "Sunlight (AM1.5G) offers 7.3 mA/cm² above the band gap of 2.41 eV, of which a film 500 nm thick on a mirror, with no reflection at its front, absorbs 6.4. With only the radiative loss of a perfect absorber with that gap, a film's efficiency would be 12.4%."]}, "run_times": {"this_property": ["Our DFT code, HSE06 single point with band energies (16 atoms, 32 k-points, bands at 1 k-point, spin-polarised): 5.1 min on 16 vCPUs (Intel Xeon).", "Our DFT code, r²SCAN single point with independent-particle optics (16 atoms, 150 k-points, 75-point k-mesh for the optics, 199 bands, k·p interpolation between the k-points, spin-polarised): 9.1 min on 4 vCPUs (Intel Xeon).", "Our DFT code, r²SCAN single point with independent-particle optics (16 atoms, 150 k-points, 1 k-point for the optics, 59 empty bands, spin-polarised): 6.7 min on 4 vCPUs (Intel Xeon).", "Together these used 2.4 vCPU-hours."]}}